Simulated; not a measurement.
{"formula": "AlAs", "space_group": "F-43m", "property": "the gap in a hybrid that is tuned to an exact condition in this crystal", "method": {"name": "an optimally tuned hybrid, starting from the crystal as relaxed in r²SCAN", "program": "Our DFT code; Quantum ESPRESSO 7.5 and the patched development version 8.0dev_s227 for the tuning; Wannier90 4.0.3", "run_in": "an optimally tuned hybrid with spin–orbit coupling", "in_general": "It is a PBE-based variant of Wing et al.'s hybrid (arXiv:2012.03278). Exact exchange has a share 1/ε∞ at long range. At short range it is tuned until removing an electron from a valence Wannier function costs its level's depth. Elements beyond Ni bring spin–orbit coupling. On 16 simple solids' measured cells, ours missed measured gaps by 0.13 eV on average, 0.4 at worst, allowing for omitted zero-point motion. Quantum ESPRESSO gives the energies, Wannier90 the function, pydefect the images' term and our DFT code the bands. Our own scripts find the share and the function's level and spread, and take spin–orbit coupling and off-mesh edges from a simpler hybrid.", "caveats": ["With r²SCAN's permittivity in place of a hybrid's, this version's gaps lay 0.1 eV under the published method's on average in 16 solids, and 0.3 eV under at most."]}, "notes": ["The crystal as relaxed in r²SCAN was calculated, with no atom moved, in a hybrid based on PBE whose share of exact exchange changes smoothly with the distance between electrons, from one value to another, and is half-way at 1.3 Å. That distance, set by a range parameter of 0.2 per bohr, is held fixed. Quantum ESPRESSO and Wannier90 tuned the share, and our DFT code gave the bands.", "The share at short range was tuned on a Wannier function of the topmost isolated valence bands (3 per formula unit), the one whose mean level was highest in a first trial. Its centre is at As, and its spread is 2.88 Å²."], "structure": {"cell": {"a": 5.678}, "sites": [["Al", "4a", 0, 0, 0], ["As", "4c", 0.25, 0.25, 0.25]], "relaxed_in": "r²SCAN", "starting_structure": "a measured one from the Crystallography Open Database"}, "values": {"band_gap_by_the_optimally_tuned_hybrid_in_eV": 2.28, "excess_of_the_least_direct_gap_over_the_band_gap_by_the_optimally_tuned_hybrid_in_eV": 0.8, "tuned_share_of_exact_exchange_at_short_range_in_%": 31.2, "spread_of_the_Wannier_function_that_it's_tuned_on_in_Å²": 2.88}, "notes_on_the_results": {"notes": ["At long range the share is 12.2%, the inverse of the electronic permittivity, which by perturbation theory in r²SCAN is 8.21.", "In exact theory, taking an electron out of the highest filled level costs just that level's depth. A solid's bands are too spread out to show whether a hybrid obeys this, so it is asked of the function. In a cell of 32 atoms, with 0.28 eV added for the hole's periodic images, taking the electron out cost 0.09 eV more than the depth at a share of 25%, and 0.02 eV more than the depth at a share of 30%. A straight line through those gives the tuned share, 31.2%. An error of a tenth in the images' term would move that by 1.8 points.", "Band gap in the tuned hybrid, with spin–orbit coupling: 2.28 eV, indirect, from Γ to X. The least direct gap is 3.08 eV, at Γ. Without the coupling the band gap is 2.38 eV."]}, "run_times": {"this_calculation": ["Our DFT code, r²SCAN DFPT permittivity and Born charges with their ground state (2 atoms, 7×7×7 k-mesh, 8×8×8 k-mesh for the field's response in a reduced basis): 14 s on 4 vCPUs (Intel Xeon).", "pydefect, image-charge correction: 1 s on 4 vCPUs (AMD EPYC).", "Our DFT code, PBE-based global hybrid single point with band energies (2 atoms, 6×6×6 k-mesh, bands at 1 k-point): 11 s on 16 vCPUs (Intel Xeon).", "Our DFT code, range-separated hybrid single point (2 atoms, 6×6×6 k-mesh): 12 s on 16 vCPUs (Intel Xeon).", "Our DFT code, r²SCAN+SOC single point with band energies (2 atoms, 5×5×5 k-mesh, with a search for the band edges over many further k-points): 6 s on 4 vCPUs (Intel Xeon).", "Our DFT code, PBE-based global hybrid+SOC single point (2 atoms, 6×6×6 k-mesh): 19 s on 16 vCPUs (Intel Xeon)."]}}